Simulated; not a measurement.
{"formula": "LaAuAl3", "space_group": "I4mm", "property": "electric field gradients and quadrupole couplings", "method": {"name": "r²SCAN", "program": "dft", "known_error": "These runs use's own PAW data, which differ from the ground state's."}, "notes": ["The gradients are for atoms at rest. Vzz is the tensor's principal value of largest size. A coupling is the size of eQVzz/h, for the isotope's tabulated quadrupole moment Q (Stone, IAEA, INDC(NDS)-0833, 2021). A site's number counts its element's sites in the structure's order.", "Spin–orbit coupling is left out, which can move the gradients at and beside Au. In our tests it moved some heavy elements' by next to nothing, and Bi's in Bi₂Se₃ by over half."], "caution": "Some of these results are doubtful; see the notes after them.", "structure": {"cell": {"a": 4.368, "c": 10.927}, "sites": [["La", "2a", 0, 0, 0], ["Au", "2a", 0, 0, 0.3605], ["Al", "2a", 0, 0, 0.5902], ["Al", "4b", 0, 0.5, 0.2385]], "relaxed_in": "r²SCAN", "starting_structure": "a calculated one from the Materials Project"}, "values": {"sites": {"La": {"Vzz_1e21_V_per_m2": 6.87, "asymmetry": 0.0, "isotope": "139La", "quadrupole_coupling_size_MHz": 34.2, "highest_NQR_line_MHz": 7.34}, "Au": {"Vzz_1e21_V_per_m2": -1.18, "asymmetry": 0.0, "Vzz_axis": "along c (towards a neighbouring Al)", "isotope": "197Au", "quadrupole_coupling_size_MHz": 15.6, "highest_NQR_line_MHz": 7.81}, "Al1": {"Vzz_1e21_V_per_m2": -0.6, "asymmetry": 0.0, "isotope": "27Al", "quadrupole_coupling_size_MHz": 2.12, "highest_NQR_line_MHz": 0.636}, "Al2": {"Vzz_1e21_V_per_m2": 2.12, "asymmetry": 0.69, "isotope": "27Al", "quadrupole_coupling_size_MHz": 7.51, "highest_NQR_line_MHz": 2.09}}}, "ground_state": {"method": "r²SCAN", "program": "dft", "energy_above_hull_meV_per_atom": 0, "magnetic_order": "none"}, "notes_on_the_results": {"notes": ["At Au, a coarser mesh of k-points changes the gradient by 18%.", "By Löwdin's projections in the DFT code, Au's d orbitals hold 9.52 electrons, and dxy + dx²−y² − (dxz + dyz)/2 − dz² is 0.00, with z along the axis of Vzz. These counts move charge from anions to cations, so they compare only between sites with like neighbours, and to about 0.03 electron. A positive imbalance makes Vzz more positive, but uneven p orbitals, which aren't counted, often outweigh it.", "The gradient at Au is less sure than the known error says. Those of linear gold(I) were 11 to 38% too small, and those of square-planar gold(III) up to 1.9 mm/s off, most of all where the measured one is near zero.", "At La, Al1 and Al2, a coarser mesh of k-points may change the gradient by up to a quarter, or by 0.04 × 10²¹ V/m² where it is small."]}, "run_times": {"this_property": ["r²SCAN single point with electric field gradients (5 atoms, 4,000 k-points): 64 s on 4 vCPUs (Intel Xeon).", "r²SCAN single point with electric field gradients on a coarser k-mesh as a check (5 atoms, 1,944 k-points): 31 s on 4 vCPUs (Intel Xeon).", "r²SCAN single point (5 atoms, 864 k-points): 12 s on 4 vCPUs (Intel Xeon).", "Together these used 7.1 vCPU-minutes."]}}